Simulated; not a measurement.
{"formula": "La4AuAsTe2", "space_group": "P2/m", "property": "Mössbauer parameters", "of": {"nucleus": "197Au"}, "method": {"name": "r²SCAN+rVV10", "program": "dft", "known_error": "Those of linear gold(I) were 11 to 38% too small, and those of square-planar gold(III) up to 1.9 mm/s off, most of all where the measured one is near zero. These runs use the DFT code's usual PAW data, as the ground state did."}, "notes": ["The hyperfine field rests on the calculated magnetic order, leaves out its orbital and dipolar parts, which can be as large, and isn't given as a value. It has hardly been tested at this nucleus, and may be several times off.", "Spin–orbit coupling is left out, which can move the gradients at and beside Au and Te. In our tests it moved some heavy elements' by next to nothing, and Bi's in Bi₂Se₃ by over half.", "The gradients are those of the magnetic state, whose order, uneven filling of the orbitals or slight distortion can give a site a gradient or an asymmetry that the structure's symmetry forbids.", "The line was fitted to shifts from −1.47 to +2.45 mm/s, so one outside that range may be further off."], "caution": "The crystal's structure or ground state is in some doubt; see the notes after the results.", "structure": {"cell": {"a": 7.802, "b": 4.388, "c": 7.841, "beta": 108.91}, "sites": [["La", "2m", 0.2637, 0, 0.7706], ["La", "2n", 0.2435, 0.5, 0.2279], ["Au", "1a", 0, 0, 0], ["As", "1e", 0.5, 0.5, 0], ["Te", "1f", 0, 0.5, 0.5], ["Te", "1g", 0.5, 0, 0.5]], "relaxed_in": "r²SCAN+rVV10", "starting_structure": "a calculated one from the Alexandria database"}, "values": {"sites": {"Au": {"isomer_shift_mm_per_s": null, "quadrupole_splitting_mm_per_s": -2.15, "Vzz_1e21_V_per_m2": -18.9, "asymmetry": 0.67, "Vzz_axis": "towards a neighbouring La", "contact_hyperfine_field_T": null}}}, "ground_state": {"method": "r²SCAN+rVV10", "program": "dft", "energy_above_hull_meV_per_atom": 57, "magnetic_order": "ferromagnetic", "kind_of_order_is_decided_in_this_method": false}, "notes_on_the_results": {"notes": ["The parameters are for atoms at rest. Velocities are for the γ ray of 77.3 keV. The splitting has the sign of eQVzz, for the ground level's tabulated quadrupole moment Q of +547 mb (Stone, IAEA, INDC(NDS)-0833, 2021).", "At Au the isomer shift comes out as +8.61 mm/s.", "At Au the calculation gives a contact hyperfine field of −29.0 T, counted as positive along the crystal's net spin moment.", "By Löwdin's projections in the DFT code, Au's d orbitals hold 9.56 electrons, and dxy + dx²−y² − (dxz + dyz)/2 − dz² is −0.01, with z along the axis of Vzz. These counts move charge from anions to cations, so they compare only between sites with like neighbours, and to about 0.03 electron. A positive imbalance makes Vzz more positive, but uneven p orbitals, which aren't counted, often outweigh it.", "The isomer shift is against a source in Pt, from the density at the nucleus by a straight line that is fitted to the measured shifts of 12 sites. It misses those by nearly a fifth of their range, so the shift isn't given as a value.", "The remaining notes are on the crystal's structure and ground state.", "The magnetic order is undecided, since the lowest states are too close to rank with confidence. DFT often gives a metal weak moments that the real one lacks, so this one's may not be real."]}, "run_times": {"this_property": ["r²SCAN+rVV10 single point with electric field gradients (8 atoms, 1,620 k-points, spin-polarised): 6.2 min on 16 vCPUs (Intel Xeon).", "r²SCAN+rVV10 single point with electric field gradients on a coarser k-mesh as a check (8 atoms, 770 k-points, spin-polarised): 2.1 min on 16 vCPUs (Intel Xeon).", "r²SCAN+rVV10 single point (8 atoms, 336 k-points, spin-polarised): 79 s on 16 vCPUs (AMD EPYC).", "Together these used 2.6 vCPU-hours."]}}